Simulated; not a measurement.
{"formula": "Tb2Co2I", "space_group": "P6_3/mmc", "property": "plasma frequency and Fermi velocity", "method": {"name": "r²SCAN", "program": "Our DFT code and BoltzTraP2 26.3.1", "known_error": "In our tests on 28 metals, its plasma frequencies missed the measured ones by 13% in the median and were mostly too high, most of all in the magnets Fe and FeSn, at 1.7 and 2.6 times the measured."}, "notes": ["BoltzTraP2 interpolated the bands from 540 irreducible k-points. The sums over the Fermi surface are at 300 K, without spin–orbit coupling. The plasma frequency is Drude's, unscreened. All electrons are taken to have one mean free path λ, which isn't calculated. Correlations that make electrons heavier are left out.", "These are the figures of the magnetic order that is given, and can change much with that order.", "The remaining notes are on the crystal's structure and ground state.", "Tb is calculated as trivalent, with its 4f electrons held in the core, so their moment and levels are left out. Its PAW file is pslibrary's, regenerated with an added f projector that was set by agreement with VASP.", "The ground state's values with spin–orbit coupling are our DFT code's without it, plus the changes that VASP finds in r²SCAN, since our DFT code can't add it with our PAW files that hold 4f electrons in the core.", "r²SCAN can give a metal moments that are too large, or that the real one lacks, and can choose the wrong order."], "caution": "The crystal's structure or ground state is in some doubt; see the notes after the results.", "structure": {"cell": {"a": 3.988, "c": 16.987}, "sites": [["Tb", "4e", 0, 0, 0.105], ["Co", "4f", "1/3", "2/3", 0.5041], ["I", "2c", "1/3", "2/3", 0.25]], "relaxed_in": "r²SCAN", "starting_structure": "a calculated one from the Materials Project"}, "values": {"plasma_frequency_eV": 2.46, "rms_fermi_velocity_1e5_m_per_s": 3.54, "resistivity_times_mean_free_path_1e-16_ohm_m2": 32.0, "lowest_plasma_frequency_eV": 1.19, "highest_plasma_frequency_eV": 2.89, "resistivity_times_mean_free_path_along_best_axis_1e-16_ohm_m2": 24.0, "resistivity_times_mean_free_path_along_worst_axis_1e-16_ohm_m2": 97.6, "spin_polarisation_of_current_percent": 20}, "ground_state": {"method": "r²SCAN", "program": "our DFT code", "energy_above_hull_meV_per_atom": 0, "magnetic_order_without_4f_moments": "ferromagnetic", "kind_of_order_is_decided_in_this_method": false}, "notes_on_the_results": {"notes": ["The plasma frequency is 2.89 eV in the ab plane and 1.19 along c, with a root mean square of 2.46.", "The resistivity times λ is 24.0 × 10⁻¹⁶ Ω m² in the ab plane and 97.6 along c, with a harmonic mean of 32.0.", "The mean plasma frequency is 1.91 eV for the majority spin and 1.55 eV for the minority spin, which add in squares. In these sums the two spins have 0.28 and 0.15 states per eV and atom, with root-mean-square velocities of 3.41 and 3.75 × 10⁵ m/s. With one relaxation time, the current's spin polarisation is 20%, in favour of the majority spin.", "The remaining notes are on the crystal's structure and ground state.", "The magnetic order is undecided, since the lowest states are too close to rank with confidence."]}, "run_times": {"this_property": ["Our DFT code, r²SCAN single point with band energies, 7 runs (10 atoms, 441 k-points, spin-polarised): from 18 s (bands at 38 k-points) to 46 s (bands at 540 k-points) on 16 vCPUs (AMD EPYC), summing to 4.1 min.", "BoltzTraP2, band interpolation and Boltzmann transport, 4 runs (10 atoms, 12 bands): from 4 s (38 irreducible k-points) to 7 s (540 irreducible k-points) on 4 vCPUs (Intel Xeon), summing to 20 s.", "Together these used 67 vCPU-minutes."]}}